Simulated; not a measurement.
{"formula": "URhIn5", "space_group": "P4/mmm", "property": "electric field gradients and quadrupole couplings", "method": {"name": "r²SCAN", "program": "dft", "known_error": "In our tests on 74 crystals, none a known magnet or with a U, 83 quadrupole couplings lay typically 10% from the measured ones, but small ones can be far off, and in four salts with nearly degenerate d orbitals Fe's Mössbauer splittings were mostly 1.6 to 3 times too large."}, "notes": ["The gradients are for atoms at rest. Vzz is the tensor's principal value of largest size. A coupling is the size of eQVzz/h, for the isotope's tabulated quadrupole moment Q (Stone, IAEA, INDC(NDS)-0833, 2021). A site's number counts its element's sites in the structure's order.", "Spin–orbit coupling is left out, which can move the gradients at and beside U and In. In our tests it moved some heavy elements' by next to nothing, and Bi's in Bi₂Se₃ by over half.", "The gradients are those of the magnetic state, whose order, uneven filling of the orbitals or slight distortion can give a site a gradient or an asymmetry that the structure's symmetry forbids. Where it makes a site's atoms differ, the largest is given. An NQR line leaves out the hyperfine field of that order, which would split it.", "The remaining notes are on the crystal's structure and ground state.", "A partly filled 5f shell has several states in r²SCAN, and a calculation can end in one that is up to 0.1 eV per atom above the lowest, with another gap and another ranking of the magnetic orders. In our tests, r²SCAN's volumes for metals with moments on uranium ran from 4% too small to 7% too large.", "DFT can miss strong correlation in the 5f bands of uranium, so the real states at the Fermi level may be quite different.", "r²SCAN can give a metal moments that are too large, or that the real one lacks, and can choose the wrong order."], "caution": "Some of these results are doubtful; see the notes after them.", "structure": {"cell": {"a": 4.638, "c": 7.521}, "sites": [["U", "1a", 0, 0, 0], ["Rh", "1b", 0, 0, 0.5], ["In", "1c", 0.5, 0.5, 0], ["In", "4i", 0, 0.5, 0.3035]], "relaxed_in": "r²SCAN", "starting_structure": "a calculated one from the Open Quantum Materials Database"}, "values": {"sites": {"U": {"Vzz_1e21_V_per_m2": null}, "Rh": {"Vzz_1e21_V_per_m2": -1.84, "asymmetry": 0.0}, "In1": {"Vzz_1e21_V_per_m2": 10.7, "asymmetry": 0.0, "Vzz_axis": "along c", "isotope": "115In", "quadrupole_coupling_size_MHz": 200, "highest_NQR_line_MHz": 33.3}, "In2": {"Vzz_1e21_V_per_m2": 21.7, "asymmetry": 0.36, "Vzz_axis": "at right angles to c", "isotope": "115In", "quadrupole_coupling_size_MHz": 404, "highest_NQR_line_MHz": 66.7}}}, "ground_state": {"method": "r²SCAN", "program": "dft", "energy_above_hull_meV_per_atom": 0, "magnetic_order": "antiferromagnetic", "kind_of_order_is_decided_in_this_method": false}, "notes_on_the_results": {"notes": ["In 10²¹ V/m², Vzz comes out as −2.43 (asymmetry 0.00) at U. That isn't given as a value, since the f shell may be partly filled, and this calculation can't be relied on for which of its orbitals are filled.", "By Löwdin's projections, In1's p orbital along the axis of Vzz holds 0.60 electrons, and the two across it 0.70 each on average; In2's p orbital along the axis of Vzz holds 0.49 electrons, and the two across it 0.72 each on average. These counts move charge from anions to cations, so they compare only between sites with like neighbours, and to about 0.03 electron. In our tests such counts followed large changes of a gradient, but not always those of about 10%.", "At Rh, a coarser mesh of k-points may change the gradient by up to a quarter, or by 0.04 × 10²¹ V/m² where it is small.", "The remaining notes are on the crystal's structure and ground state.", "The ground state's moments on uranium are the spins alone, without the orbital moments that spin–orbit coupling brings. The real moments on uranium, and their order, may be quite different, and in many such metals they vanish.", "Its orders lie further apart than couplings of spins could put them, mostly by their fillings of the 5f orbitals, so the order is in doubt."]}, "run_times": {"this_property": ["r²SCAN single point with electric field gradients, 2 runs (14 atoms, spin-polarised): 38 s (288 k-points) and 54 s (600 k-points) on 16 vCPUs (AMD EPYC).", "r²SCAN single point (14 atoms, 288 k-points, spin-polarised): 40 s on 16 vCPUs (AMD EPYC).", "Together these used 35 vCPU-minutes."]}}